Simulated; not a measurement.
{"formula": "Rb5Li6B11O22", "space_group": "C2", "property": "relaxed structure and ground state", "method": {"name": "r²SCAN+rVV10", "program": "dft", "in_general": "The crystal is relaxed with density functional theory in a plane-wave PAW code, using r²SCAN+rVV10, with spin. That is r²SCAN, a meta-GGA functional, with the nonlocal rVV10 term for dispersion forces. DFT starts from a learned potential's guess (PET-MAD or PET-OMat) where that lies near the starting structure, and from the starting structure too where the guess goes far. A few collinear magnetic orders are tried wherever a moment survives, and the relaxation keeps the starting symmetry unless such an order lowers it. All this is at 0 K, for perfectly ordered crystals, without zero-point energy, spin–orbit coupling or a Hubbard U."}, "structure": {"cell": {"a": 11.535, "b": 7.093, "c": 13.607, "beta": 106.34}, "sites": [["Rb", "2a", 0, 0, 0], ["Rb", "4c", 0.1789, 0.1477, 0.7883], ["Rb", "4c", 0.2045, 0.3411, 0.4112], ["Li", "4c", 0.0776, 0.532, 0.5961], ["Li", "4c", 0.2079, 0.313, 0.0448], ["Li", "4c", 0.2231, 0.6807, 0.7691], ["B", "2b", 0, 0.1586, 0.5], ["B", "4c", 0.0053, 0.8645, 0.4086], ["B", "4c", 0.0109, 0.7226, 0.7668], ["B", "4c", 0.049, 0.4193, 0.1645], ["B", "4c", 0.1446, 0.5637, 0.9265], ["B", "4c", 0.1602, 0.9148, 0.3143], ["O", "2b", 0, 0.3475, 0.5], ["O", "2b", 0, 0.7563, 0.5], ["O", "4c", 0.0471, 0.0548, 0.5895], ["O", "4c", 0.0522, 0.5379, 0.246], ["O", "4c", 0.0626, 0.4132, 0.9141], ["O", "4c", 0.0633, 0.7606, 0.6827], ["O", "4c", 0.0738, 0.8677, 0.2229], ["O", "4c", 0.1155, 0.7173, 0.8611], ["O", "4c", 0.1313, 0.8878, 0.4055], ["O", "4c", 0.1414, 0.3127, 0.1594], ["O", "4c", 0.2317, 0.4831, 0.6851], ["O", "4c", 0.2506, 0.0585, 0.001]], "relaxed_in": "r²SCAN+rVV10", "starting_structure": "a measured one from the Crystallography Open Database", "before_relaxation": {"space_group": "C2", "cell": {"a": 11.625, "b": 7.101, "c": 13.744, "beta": 106.87}, "sites": [["Rb", "2a", 0, 0, 0], ["Rb", "4c", 0.1758, 0.1466, 0.7871], ["Rb", "4c", 0.2034, 0.3501, 0.4114], ["Li", "4c", 0.0799, 0.5226, 0.5963], ["Li", "4c", 0.2077, 0.3151, 0.0458], ["Li", "4c", 0.2266, 0.6755, 0.7673], ["B", "2b", 0, 0.1541, 0.5], ["B", "4c", 0.0058, 0.8561, 0.4099], ["B", "4c", 0.0134, 0.7168, 0.7655], ["B", "4c", 0.048, 0.4195, 0.1646], ["B", "4c", 0.1471, 0.5635, 0.9269], ["B", "4c", 0.1573, 0.9113, 0.3168], ["O", "2b", 0, 0.3392, 0.5], ["O", "2b", 0, 0.7504, 0.5], ["O", "4c", 0.0457, 0.0479, 0.5894], ["O", "4c", 0.0498, 0.5354, 0.2453], ["O", "4c", 0.0629, 0.416, 0.9139], ["O", "4c", 0.0642, 0.7543, 0.6813], ["O", "4c", 0.0698, 0.8657, 0.225], ["O", "4c", 0.1184, 0.7156, 0.8587], ["O", "4c", 0.1306, 0.8768, 0.4061], ["O", "4c", 0.14, 0.3174, 0.1591], ["O", "4c", 0.2362, 0.4804, 0.6836], ["O", "4c", 0.2495, 0.0596, 0.0011]]}}, "values": {"volume_Å3_per_atom": 12.14, "density_g_per_cm3": 2.92, "formation_energy_eV_per_atom": -2.534, "cohesive_energy_eV_per_atom": 5.85, "band_gap_eV": 4.96, "least_direct_gap_eV": 5.08, "magnetic_order": "none"}, "measured": ["Measured at 153 K: a = 11.625 Å, b = 7.101 Å, c = 13.744 Å and β = 106.87° (Yang et al., Crystal Growth & Design, 2011; COD 4500907). The relaxed volume is 1.6% smaller. In the measured cell, the relaxed fractional coordinates put every atom within 0.09 Å of its measured place."], "notes_on_the_results": {"notes": ["Relaxed Rb₅Li₆B₁₁O₂₂: space group C2, 44 atoms in the primitive cell, 12.14 Å³ per atom, 2.92 g/cm³", "Neighbours: Rb1 and Rb2 have 10 O at 2.78 to 3.49 Å and 2 Li at 3.20 to 3.37 Å [more O from 3.78 Å]. Rb3 has 9 O at 2.70 to 3.34 Å and 1 Li at 3.03 Å [1 more O at 3.54 Å]. Li1 has 4 O at 1.88 to 2.09 Å [LiO₄, with angles of 71 to 148°]. Li2 has 5 O at 1.92 to 2.19 Å. Li3 has 4 O at 1.83 to 2.01 Å [LiO₄, with angles of 72 to 133°]. B1, B4, B5 and B6 have 3 O at 1.33 to 1.42 Å. B2 and B3 have 4 O at 1.45 to 1.49 Å. O1, O11 and O12 have 1 B at 1.33 to 1.34 Å, 2 Li at 1.83 to 2.01 Å and 2 Rb at 2.85 to 3.04 Å. O2 has 2 B at 1.48 Å (117° apart) and 2 Li at 2.09 Å. O3, O4 and O9 have 2 B at 1.38 to 1.49 Å (116 to 123° apart) and 2 Rb (1 at 2.70 to 2.80 and 1 at 3.24 to 3.36 Å). O5 has 2 B at 1.40 and 1.42 Å (120° apart), 1 Li at 2.19 Å and 2 Rb at 3.09 and 3.31 Å. O6 has 2 B at 1.46 and 1.47 Å (121° apart), 2 Li at 1.97 and 2.04 Å and 1 Rb at 3.21 Å. O7 has 2 B at 1.40 and 1.45 Å (114° apart) and 3 Rb (1 at 3.06, 1 at 3.29 and 1 at 3.49 Å). O8 has 2 B at 1.39 and 1.49 Å (124° apart), 2 Li at 2.01 and 2.19 Å and 2 Rb at 3.28 and 3.35 Å. O10 has 1 B at 1.33 Å, 2 Li at 1.85 and 1.92 Å and 3 Rb (1 at 3.10, 1 at 3.21 and 1 at 3.30 Å). The shortest Li–B distance is 2.37 Å, Li–Li 2.61 Å, Rb–B 3.21 Å and Rb–Rb 3.99 Å.", "Formation energy: −2.534 eV per atom, from bcc Rb (space group Im-3m), bcc Li (space group Im-3m), α-rhombohedral B (space group R-3m) and O₂ molecules.", "Magnetism: no moments survive from a start with parallel spins.", "Band gap (r²SCAN+rVV10): 4.96 eV, indirect, from a point near k = (0, 0.66, 0) to Γ. The least direct gap is 5.08 eV, at Γ. Here k is in the reciprocal axes of the conventional cell."]}, "run_times": {"this_calculation": ["The learned potential PET-MAD, first guess at the structure, which DFT may not use (44 atoms): 37 s on 4 vCPUs (Intel Xeon).", "r²SCAN+rVV10 single point, 2 runs (44 atoms): 12 s (24 k-points, spin-polarised) and 20 s (72 k-points) on 16 vCPUs (AMD EPYC).", "r²SCAN+rVV10 relaxation (44 atoms, 24 k-points, 6 steps): 22 s on 16 vCPUs (AMD EPYC).", "r²SCAN+rVV10 single point with band energies, 2 runs (44 atoms, 24 k-points): 12 s (bands at 14 k-points) and 27 s (bands at 51 k-points) on 16 vCPUs (AMD EPYC).", "Together these used 27 vCPU-minutes."]}}